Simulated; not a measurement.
{"formula": "Nb2Ga3Ge", "space_group": "C2/m", "property": "plasma frequency and Fermi velocity", "method": {"name": "r²SCAN", "program": "The DFT code and BoltzTraP2 26.3.1", "known_error": "In our tests on 28 metals, its plasma frequencies missed the measured ones by 13% in the median and were mostly too high, most of all in the magnets Fe and FeSn, at 1.7 and 2.6 times the measured."}, "notes": ["BoltzTraP2 interpolated the bands from 760 irreducible k-points. The sums over the Fermi surface are at 300 K, without spin–orbit coupling. The plasma frequency is Drude's, unscreened. All electrons are taken to have one mean free path λ, which isn't calculated. Correlations that make electrons heavier are left out."], "values": {"plasma_frequency_eV": 3.05, "rms_fermi_velocity_1e5_m_per_s": 3.83, "resistivity_times_mean_free_path_1e-16_ohm_m2": 22.4, "lowest_plasma_frequency_eV": 2.05, "highest_plasma_frequency_eV": 3.71, "resistivity_times_mean_free_path_along_best_axis_1e-16_ohm_m2": 16.0, "resistivity_times_mean_free_path_along_worst_axis_1e-16_ohm_m2": 44.8}, "structure": {"cell": {"a": 11.99, "b": 3.651, "c": 9.564, "beta": 102.59}, "sites": [["Nb", "4i", 0.0339, 0, 0.3486], ["Nb", "4i", 0.265, 0, 0.6339], ["Ga", "4i", 0.1605, 0, 0.8751], ["Ga", "4i", 0.1799, 0, 0.1466], ["Ga", "4i", 0.484, 0, 0.8679], ["Ge", "4i", 0.3945, 0, 0.4308]], "relaxed_in": "r²SCAN", "starting_structure": "a calculated one from the Alexandria database"}, "ground_state": {"method": "r²SCAN", "program": "dft", "energy_above_hull_meV_per_atom": 90, "magnetic_order": "none"}, "notes_on_the_results": {"notes": ["The plasma frequency is 3.71 eV along b, 3.14 at 5° from [101] and 2.05 at 8° from [10−1], with a root mean square of 3.05. On their own k-mesh, these sums have 0.41 states per eV and atom at the Fermi level.", "The resistivity times λ is 16.0 × 10⁻¹⁶ Ω m² along b, 20.4 at 4° from [101] and 44.8 at 9° from [10−1], with a harmonic mean of 22.4."]}, "run_times": {"this_property": ["r²SCAN single point with band energies, 5 runs (12 atoms, 225 k-points): from 19 s (bands at 111 k-points) to 40 s (bands at 760 k-points) on 16 vCPUs (Intel Xeon), summing to 2.4 min.", "BoltzTraP2, band interpolation and Boltzmann transport, 3 runs (12 atoms, 6 bands): from 3 s (111 irreducible k-points) to 5 s (263 irreducible k-points) on 4 vCPUs (AMD EPYC), summing to 12 s.", "Together these used 39 vCPU-minutes."]}}